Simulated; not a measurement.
{"formula": "Pd2Pt4Au", "space_group": "C2/m", "property": "Bader charges", "method": {"name": "r²SCAN, with Bader's analysis of the density", "program": "our DFT code", "known_error": "In our tests on over 100 crystals, our DFT code's and VASP's mean charges of an element differed by 0.01 e in the median, and by about 0.3 e at most, in perchlorates, where our DFT code's match a calculation with all the electrons."}, "notes": ["A Bader charge is not an oxidation state: in a salt it's usually smaller, and in an alloy it also counts how the atoms share the space.", "Our own script averages the atoms' charges, and gives any maximum of the density on a bond between two like atoms of a non-metal or metalloid to those atoms.", "Electrons between the atoms, as in an electride, count as an atom's unless the density has a maximum there.", "The values leave out spin–orbit coupling."], "structure": {"cell": {"a": 8.802, "b": 3.949, "c": 6.289, "beta": 98.33}, "sites": [["Pd", "4i", 0.2858, 0, 0.8568], ["Pt", "4i", 0.1445, 0, 0.4322], ["Pt", "4i", 0.4292, 0, 0.2901], ["Au", "2a", 0, 0, 0]], "relaxed_in": "r²SCAN", "starting_structure": "a calculated one from the Alexandria database"}, "values": {"mean_charges_e": {"Pd": 0.13, "Pt": -0.05, "Au": -0.05}, "mean_basin_volumes_Å3": {"Pd": 14.1, "Pt": 15.9, "Au": 16.2}}, "ground_state": {"method": "r²SCAN", "program": "our DFT code", "energy_above_hull_meV_per_atom": 40, "magnetic_order": "none"}, "run_times": {"this_property": ["Our DFT code, r²SCAN single point with Bader charges (7 atoms, 810 k-points): 38 s on 4 vCPUs (AMD EPYC)."]}}